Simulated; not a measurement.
{"formula": "Sr3Cu2Zn2As4", "space_group": "P-3m1", "property": "quasiparticle band gap", "method": {"name": "G₀W₀ from HSE06 with the DFT code's correction for the incomplete basis, without phonons or spin–orbit coupling", "program": "The DFT code, with the basis correction from", "known_error": "In our tests on 40 compounds of Cu, G₀W₀ from HSE06 with the basis correction and the self-energy's diagonal alone missed 27 measured band gaps by 0.2 eV on average (by 5% in the median) and by 0.9 at worst, and was too wide in 20 and too narrow in 7. It lay from 0.15 eV above to 0.96 eV above the 13 measured optical gaps, which excitons can lower, and differed from them by 14% in the median. Spin–orbit coupling was included in 1 of those tests."}, "caution": "The crystal's structure or ground state is in some doubt; see the notes after the results.", "structure": {"cell": {"a": 4.236, "c": 15.816}, "sites": [["Sr", "1a", 0, 0, 0], ["Sr", "2c", 0, 0, 0.271], ["Cu", "2d", "1/3", "2/3", 0.1364], ["Zn", "2d", "1/3", "2/3", 0.5593], ["As", "2d", "1/3", "2/3", 0.3957], ["As", "2d", "1/3", "2/3", 0.8645]], "relaxed_in": "r²SCAN", "starting_structure": "a calculated one from the Open Quantum Materials Database"}, "values": {"band_gap_eV": 0.79, "gap_type": "direct", "valence_top_at": "Γ", "conduction_bottom_at": "Γ", "least_direct_gap_eV": 0.79, "numerical_error_eV": 0.25, "quasiparticle_weight_at_valence_top": 0.77, "quasiparticle_weight_at_conduction_bottom": 0.8, "gap_between_the_same_states_in_HSE06_eV": 0.51, "gap_between_the_same_states_with_bare_exchange_eV": 6.0}, "ground_state": {"method": "r²SCAN", "program": "dft", "energy_above_hull_meV_per_atom": 0, "band_gap_eV": 0.0, "magnetic_order": "none"}, "notes_on_the_results": {"notes": ["On 72 k-points, with the screening and the empty bands cut off at 100 eV, G₀W₀'s gap is an unconverged 0.55 eV between the final edge states. Extrapolating the mesh, from 36 and 72 points, changes that by +0.02 eV. The DFT code's own correction for the incomplete basis, taken from two further runs on that finer mesh, one without it and one with it and with the program's own choice of bands and screening cutoff, changes it by +0.22 eV. The numerical error is about ±0.25 eV, mostly from the basis. The basis's share of that error isn't measured for this crystal, but is taken as 40% of the correction, and at least 0.25 eV.", "The compact d levels of Cu and Zn converge very slowly with the basis in GW, so where they form a band edge, the gap rests on the DFT code's correction for that basis, and may be off by a few tenths of an eV. Its accuracy isn't established for Zn, where the error may be larger.", "As is usual, this G₀W₀ takes only the self-energy's diagonal, and linearises the quasiparticle equation. The weights Z are from the runs without the basis correction.", "The DFT code gives the quasiparticle levels and their correction for the basis, and our own scripts extrapolate them in k-points and interpolate them onto a denser mesh of k-points.", "The remaining notes are on the crystal's structure and ground state.", "The ground state's bands, in r²SCAN, touch or overlap only slightly, and that functional can close a real gap."]}, "run_times": {"this_property": ["G₀W₀@HSE06 quasiparticle energies with their ground state (11 atoms, 36 k-points, 634 bands, 100 eV screening cutoff): 51 s on 16 vCPUs (Intel Xeon).", "G₀W₀@HSE06 quasiparticle energies with their ground state (11 atoms, 72 k-points, 634 bands, 100 eV screening cutoff): 61 s on 60 vCPUs (Intel Xeon).", "r²SCAN single point with band energies (11 atoms, 225 k-points, bands at 13 k-points): 33 s on 4 vCPUs (Intel Xeon).", "G₀W₀@HSE06 quasiparticle energies without the basis correction, with their ground state (11 atoms, 72 k-points, 634 bands, 100 eV screening cutoff): 13 min on 4 vCPUs (Intel Xeon).", "G₀W₀@HSE06 quasiparticle energies with the basis correction, with their ground state (11 atoms, 72 k-points, 404 bands, 100 eV screening cutoff): 11 min on 4 vCPUs (Intel Xeon).", "Together these used 2.9 vCPU-hours."]}}